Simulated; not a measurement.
{"formula": "MnN4H8Cl2", "space_group": "C2/m", "property": "dielectric response", "method": {"name": "r²SCAN+rVV10 finite displacements for the vibrations and the Born charges, by forces and Berry phases, and HSE06 perturbation theory for the electronic permittivity, at 0 K, in its magnetic order and averaged over that order's domains", "program": "dft", "known_error": "In our tests of this method on magnetic insulators in which HSE06 gave a value, most of them with a U, the electronic permittivity was typically 5% from the measured one (12 crystals, whose mean errors reached 10%), and the static one typically 7% (15, many measured at room temperature, whose mean errors reached 21%), but no tested crystal was molecular or hydrogen-bonded or was made of layers or chains."}, "notes": ["Perturbation theory here doesn't take r²SCAN with spin, so the electronic permittivity is HSE06's, on the same structure.", "Harmonic stretches of bonds to H lie several per cent above the real ones.", "Any group that turns in the real crystal, and would add to the static permittivity, is held here in one orientation.", "The indices and the reflectance, at normal incidence, hold well below the gap and above the vibrations, and the polarisability is by Clausius and Mossotti's relation. A single permittivity is a mean over directions, and the single index and the reflectance follow from the mean electronic permittivity. The principal indices are listed lowest first, and the birefringence is their spread.", "Tensors have x along a and y in the plane of a and b, and a Born tensor is that of the atom at its site's listed position, with a row for each direction of the field. An element's sites are numbered in the structure's order.", "The listed frequencies are harmonic, at Γ and transverse, with each degenerate set given once. Stability away from Γ wasn't calculated.", "The remaining notes are on the crystal's structure and ground state.", "Without a U, the gap in r²SCAN+rVV10 of a compound with moments on an open d shell can be several times too narrow.", "r²SCAN+rVV10 can choose the wrong magnetic order, or give one to a crystal that really has none."], "structure": {"cell": {"a": 8.927, "b": 7.96, "c": 4.25, "beta": 107.17}, "sites": [["Mn", "2a", 0, 0, 0], ["N", "8j", 0.0518, 0.1982, 0.3979], ["H", "8j", 0.0531, 0.3151, 0.2993], ["H", "8j", 0.1607, 0.1749, 0.5547], ["Cl", "4i", 0.2896, 0, 0.0265]], "relaxed_in": "r²SCAN+rVV10", "starting_structure": "a measured one from the Crystallography Open Database"}, "values": {"static_permittivity": 5.71, "electronic_permittivity": 2.87, "ionic_permittivity": 2.84, "refractive_index": 1.69, "principal_refractive_indices": [1.654, 1.682, 1.748], "birefringence": 0.094, "reflectance_below_the_gap": 0.066, "electronic_polarisability_Å3_per_formula_unit": 13.2, "static_permittivity_tensor": [[6.27, 0, -0.12], [0, 5.27, 0], [-0.12, 0, 5.59]], "electronic_permittivity_tensor": [[3.04, 0, -0.05], [0, 2.73, 0], [-0.05, 0, 2.84]], "born_charges_e": [{"site": "Mn", "mean": 2.15, "tensor": [[2.46, 0, -0.11], [0, 1.83, 0], [-0.07, 0, 2.16]]}, {"site": "N", "mean": -0.6, "tensor": [[-0.4, -0.11, 0], [0.05, -0.65, -0.11], [-0.16, 0, -0.76]]}, {"site": "H1", "mean": 0.33, "tensor": [[0.33, 0.01, 0.05], [0.02, 0.3, -0.08], [0.08, -0.04, 0.35]]}, {"site": "H2", "mean": 0.34, "tensor": [[0.22, -0.07, 0.02], [-0.06, 0.39, -0.09], [0.1, -0.1, 0.4]]}, {"site": "Cl", "mean": -1.21, "tensor": [[-1.55, 0, -0.07], [0, -1.0, 0], [0, 0, -1.06]]}], "infrared_active_frequencies_cm-1": [105, 126, 145, 198, 223, 255, 346, 353, 523, 605, 970, 1178, 1182, 1330, 1375, 1610, 1645, 3374, 3375, 3448, 3458], "permittivity_that_each_adds": [0.15, 0.65, 0.7, 0.82, 0.04, 0.06, 0.05, 0.07, 0.14, 0.08, 0.01, 0.01, 0.04, 0.0, 0.0, 0.01, 0.01, 0.0, 0.0, 0.0, 0.01], "other_optical_frequencies_cm-1": [84, 114, 162, 170, 196, 259, 291, 333, 474, 668, 973, 1134, 1179, 1340, 1373, 1628, 1679, 3369, 3375, 3449, 3453], "highest_polar_longitudinal_frequency_cm-1": 3471}, "ground_state": {"method": "r²SCAN+rVV10", "program": "dft", "energy_above_hull_meV_per_atom": 145, "magnetic_order": "antiferromagnetic"}, "notes_on_the_results": {"notes": ["Of the 2.84 that the ions add to the mean permittivity, 0.82 comes from the vibration at 198 cm⁻¹ (kinetic energy 61% Cl, 19% Mn and 15% N), 0.70 from that at 145 cm⁻¹ (45% Cl, 37% Mn and 13% N) and 0.65 from that at 126 cm⁻¹ (59% Cl and 30% Mn). The lowest vibration that adds 0.1 or more is at 105 cm⁻¹ (38% Mn, 29% N, 18% H and 15% Cl), and adds 0.15. The polar vibrations' mean frequency, weighted by what each adds and taken over inverse squares, is 159 cm⁻¹.", "The lowest optical vibration's kinetic energy is 54% Cl, 34% N and 12% H, and the highest one's 92% H.", "The structure's symmetry forbids piezoelectricity.", "For comparison, the crystal was relaxed again and calculated wholly in PBEsol, with a U of 3.9 eV on Mn, without dispersion forces. Its volume there is 1.6% larger. Its gap on the k-mesh is then 3.72 eV. That gives a mean electronic permittivity of 3.09 and a static one of 6.48, with the lowest vibration at 76 cm⁻¹. That relaxation, and any run in PBEsol with phonons or Berry phases, count in this record's times, but not in its values."]}, "run_times": {"this_property": ["r²SCAN+rVV10 finite-difference Γ-point phonons with their ground state (30 atoms, 36 k-points, spin-polarised): 14 min on 16 vCPUs (Intel Xeon).", "r²SCAN+rVV10 single point with Berry-phase polarisation, 46 runs (30 atoms, 48 k-points, spin-polarised): 10 to 48 s each on 16 vCPUs, summing to 16 min.", "HSE06 single point (30 atoms, 12 k-points, spin-polarised): 26 s on 16 vCPUs (Intel Xeon).", "HSE06 DFPT permittivity and Born charges with their ground state (30 atoms, 12 k-points, further k-points of its own for the field's response, spin-polarised): 5.8 min on 16 vCPUs (Intel Xeon).", "PBEsol+U single point (30 atoms, 36 k-points, spin-polarised): 7 s on 16 vCPUs (AMD EPYC).", "PBEsol+U relaxation, 2 runs (30 atoms, spin-polarised): 16 s (120 k-points, 2 steps) and 17 s (36 k-points, 10 steps) on 16 vCPUs (AMD EPYC).", "PBEsol+U single point with band energies, 2 runs (30 atoms, 120 k-points, spin-polarised): 20 s (bands at 30 k-points) and 23 s (bands at 150 k-points) on 16 vCPUs (AMD EPYC).", "PBEsol+U DFPT Γ-point phonons, permittivity and Born charges with their ground state (30 atoms, 36 k-points, further k-points of its own for the field's response, spin-polarised): 92 s on 16 vCPUs (Intel Xeon).", "Together these used 11 vCPU-hours."]}}